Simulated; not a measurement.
{"formula": "Ca2NiRuO6", "space_group": "C2/m", "property": "surface energy and band edges", "of": {"face": "(3 1 -1)", "termination": "half a plane of O, with half a plane of O at 0.61 Å and O at 1.37 Å beneath it as cut"}, "method": {"name": "r²SCAN on a slab, with HSE06 for the band edges that are marked so", "program": "dft", "known_error": "Magnets with a gap are untested, and on ten faces of other crystals ionisation energies were on average 0.8 eV too low in r²SCAN and 0.4 eV off in HSE06, and up to 1.7 and 1.1 too low."}, "notes": ["The slab was started in the crystal's magnetic order, and no other was tried at the face.", "The band edges given are the crystal's own.", "The surface stress is rough: in our test on one face of a metal, it went from 0.8 to 1.9 N/m with the mesh and the thickness.", "The moments are sizes, for each element's outermost atoms, however deep those lie. Each is within a sphere whose radius is about 0.4 of its atom's shortest bond, so a change in that bond at the face changes the value by that alone.", "The cut isn't flat, but goes round some atoms.", "The cut breaks 19.7 Ca–O (2.38 to 2.71 Å) and 9.9 Ni–O (1.90 to 2.08 Å) bonds per nm², for the two new faces together.", "The slab's atoms weren't shaken in DFT, so any distortion that orders the orbitals at the face may have been missed. In our tests with a U on six faces whose ions have a choice of orbitals, shaking lowered two surface energies, by 12 and 23%.", "The slab is bare and stoichiometric. A learned potential (PET-OMat) chose its cut and starting positions, from which r²SCAN relaxed it, with its middle held. A reconstruction may have been missed.", "The remaining notes are on the crystal's structure and ground state.", "r²SCAN can choose the wrong magnetic order, or give one to a crystal that really has none."], "caution": "Some of these results are doubtful; see the notes after them.", "values": {"surface_energy_J_per_m2": null, "ionisation_energy_eV": 5.94, "electron_affinity_eV": 5.71, "ionisation_energy_hse06_eV": 6.93, "electron_affinity_hse06_eV": 5.85, "work_function_eV": 5.71, "gap_at_face_eV": 0.0, "tensile_surface_stress_averaged_over_directions_N_per_m": -0.6, "outer_atoms_move_out_from_slab_middle_A": {"O": -0.1}, "moment_within_spheres_of_topmost_atoms_μB": {"Ru": 0.75, "Ni": 1.47}, "their_moment_within_spheres_in_the_crystal_μB": {"Ru": 1.38, "Ni": 1.04}}, "structure": {"cell": {"a": 9.472, "b": 5.296, "c": 5.359, "beta": 125.02}, "sites": [["Ca", "4i", 0.2518, 0, 0.7355], ["Ni", "2a", 0, 0, 0], ["Ru", "2d", 0, 0.5, 0.5], ["O", "4i", 0.2602, 0, 0.1678], ["O", "8j", 0.0529, 0.2469, 0.3004]], "relaxed_in": "r²SCAN", "starting_structure": "a calculated one from the Alexandria database", "slab": {"atoms": 120, "thickness_A": 16.3, "surface_cell": {"a": 7.53, "b": 10.78, "gamma": 90.2}}}, "ground_state": {"method": "r²SCAN", "program": "dft", "energy_above_hull_meV_per_atom": 31, "magnetic_order": "antiferromagnetic"}, "notes_on_the_results": {"notes": ["Relaxed in a learned potential, the crystal would itself distort in this face's cell. That may have lowered the surface energy by up to 0.13 J/m², so it isn't given as a value. The slab's free planes may have distorted too, so its other values are less sure.", "The slab has next to no gap. That may be because its faces have states of their own, but also because its d or f electrons have filled other orbitals than in the crystal, so all its values are doubtful.", "HSE06 was run on a mesh that is coarse for a slab with no gap, so its band edges are less sure.", "The surface stress isn't converged with thickness: a thinner slab gives 0.3 N/m.", "In r²SCAN+U (U = 2.4 eV on Ni) the crystal is a metal. Here it's relaxed and cut without the U, which our slabs keep only for closed shells, or for magnets with a clear gap. The slab's d or f electrons may still have settled in other orbitals than the crystal's, which isn't checked directly.", "The remaining notes are on the crystal's structure and ground state.", "Without a U, the gap in r²SCAN of a compound with moments on an open d shell can be several times too narrow.", "The ground state leaves out spin–orbit coupling, which is strong on Ru, and can change or remove the moments, and with them the order and any gap."]}, "run_times": {"this_property": ["The learned potential PET-OMat, first guess at the structure, which DFT may not use (20 atoms): 8 s on 4 vCPUs (Intel Xeon).", "The learned potential PET-OMat, screening and relaxations of candidate slabs, 5 runs: from 86 s (at most 96 atoms, 1 face) to 9.5 min (at most 200 atoms, 3 faces) on 16 vCPUs, summing to 23 min.", "r²SCAN relaxation in a fixed cell, 10 runs (spin-polarised, cell with vacuum): from 1.7 min (60 atoms, 15 k-points, 7 steps) to 9.1 min (100 atoms, 28 k-points, 6 steps) on 16 vCPUs (AMD EPYC), summing to 43 min.", "r²SCAN single point, 19 runs (spin-polarised): from 12 s (20 atoms, 144 k-points) to 12 min (100 atoms, 66 k-points, cell with vacuum) on 16 vCPUs, summing to 56 min.", "r²SCAN single point with band energies, 4 runs (spin-polarised): from 8 s (20 atoms, 96 k-points, bands at 1 k-point) to 16 min (120 atoms, 48 k-points, bands at 17 k-points, cell with vacuum) on 16 vCPUs, summing to 28 min.", "r²SCAN single point with band energies (20 atoms, 32 k-points, bands at 1 k-point, spin-polarised): 17 s on 4 vCPUs (Intel Xeon).", "HSE06 single point with band energies (20 atoms, 32 k-points, bands at 3 k-points, spin-polarised): 52 s on 16 vCPUs (AMD EPYC).", "HSE06 single point, 4 runs (spin-polarised, cell with vacuum): from 8.1 min (60 atoms, 8 k-points) to 18 min (60 atoms, 12 k-points) on 16 vCPUs (AMD EPYC), summing to 51 min.", "Together these used 54 vCPU-hours.", "These runs were for 4 cuts of its faces together."]}}